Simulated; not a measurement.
{"formula": "K3PbMg2Cl9", "space_group": "P-3m1", "property": "refractive index and optical absorption", "method": {"name": "r²SCAN with spin–orbit coupling, by independent particles, with the shift that would give HSE06's gap without the coupling, and without excitons, local fields or phonons", "program": "dft", "known_error": "In our tests it missed 15 measured gaps of compounds of Tl, Pb or Bi by 0.4 eV on average, mostly too low, and eight refractive indices were 4% too high."}, "notes": ["Each transition is smeared by 0.1 eV, which limits how well an onset is placed.", "In our tests on five halides of Tl or Pb, HSE06's gap with the coupling was 0.4 to 1.0 eV narrower than the measured one.", "The remaining notes are on the crystal's structure and ground state.", "Without spin–orbit coupling, the gap in r²SCAN+rVV10 of a halide of Tl or Pb is typically about 10% too narrow.", "With spin–orbit coupling a gap in r²SCAN+rVV10 is usually too narrow, so it needn't be nearer the real one than the gap without."], "values": {"refractive_index_at_long_wavelengths": 1.73, "electronic_permittivity": 2.98, "refractive_index_at_589_nm": 1.76, "refractive_index_at_589_nm_by_polarisation": {"across c": 1.75, "along c": 1.79}, "birefringence_at_long_wavelengths": 0.039, "birefringence_at_589_nm": 0.044, "abbe_number": 28, "onset_of_direct_absorption_at_1_per_μm_eV": 4.6, "onset_above_band_gap_eV": 0.33, "onset_of_direct_absorption_at_10_per_μm_eV": 4.61, "direct_absorption_at_589_nm_per_μm": 0, "efficiency_of_an_ideal_solar_cell_0.5_μm_thick_by_direct_absorption_percent": 0.0}, "structure": {"cell": {"a": 7.147, "c": 9.363}, "sites": [["K", "1a", 0, 0, 0], ["K", "2d", "1/3", "2/3", 0.2774], ["Pb", "1b", 0, 0, 0.5], ["Mg", "2d", "1/3", "2/3", 0.8454], ["Cl", "3e", 0.5, 0, 0], ["Cl", "6i", 0.1709, 0.8291, 0.6976]], "relaxed_in": "r²SCAN+rVV10", "starting_structure": "a calculated one from the Alexandria database"}, "ground_state": {"method": "r²SCAN+rVV10", "program": "dft", "energy_above_hull_meV_per_atom": 69, "magnetic_order": "none"}, "notes_on_the_results": {"notes": ["Every transition is moved up by 0.49 eV, which without the coupling would make the least direct gap 5.37 eV, as in HSE06. The coupling narrows r²SCAN's least direct gap by 0.77 eV, to 4.11 eV, which the shift makes 4.60 eV. It narrows r²SCAN's band gap by 0.90 eV, and the same change turns the 5.17 eV in HSE06 into 4.27 eV.", "Up to 12 eV, the mean ε₂, smoothed by 0.1 eV, has peaks of 2.2 at 4.7 eV, 2.2 at 6.1 eV, 2.9 at 6.9 eV and 4.9 at 9.8 eV.", "Without the coupling, by the same functional and shift, absorption would reach 1 per μm at 5.37 eV, which is 0.20 eV above its band gap of 5.17 eV; the index at 589 nm would be 1.75; the Abbe number would be 32.4; a film's efficiency would be 0.0%."]}, "run_times": {"this_property": ["r²SCAN single point, 2 runs (15 atoms): 10 s (108 k-points) and 17 s (36 k-points) on 4 vCPUs.", "r²SCAN single point with band energies, 2 runs (15 atoms, 36 k-points): 21 s (bands at 11 k-points) and 38 s (bands at 25 k-points) on 4 vCPUs (Intel Xeon).", "HSE06 single point with band energies (15 atoms, 18 k-points, bands at 2 k-points): 32 s on 16 vCPUs (Intel Xeon).", "r²SCAN+SOC single point with band energies (15 atoms, 36 k-points, with a search for the band edges over many further k-points): 18 s on 16 vCPUs (Intel Xeon).", "r²SCAN+SOC single point with independent-particle optics (15 atoms, 36 k-points, 2,304-point k-mesh for the optics, 272 bands): 14 min on 16 vCPUs (Intel Xeon).", "r²SCAN single point with independent-particle optics (15 atoms, 36 k-points, 2,304-point k-mesh for the optics, 136 bands): 2.1 min on 16 vCPUs (Intel Xeon).", "r²SCAN single point with independent-particle optics (15 atoms, 48 k-points, 136 bands, k·p interpolation between the k-points): 90 s on 4 vCPUs (Intel Xeon).", "Together these used 4.7 vCPU-hours."]}}